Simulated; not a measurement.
{"formula": "AuSn4Sb2", "space_group": "C2/m", "property": "plasma frequency and Fermi velocity", "method": {"name": "r²SCAN+rVV10", "program": "The DFT code and BoltzTraP2 26.3.1", "known_error": "In our tests on 28 metals, its plasma frequencies missed the measured ones by 13% in the median and were mostly too high, most of all in the magnets Fe and FeSn, at 1.7 and 2.6 times the measured."}, "notes": ["BoltzTraP2 interpolated the bands from 5930 irreducible k-points. The sums over the Fermi surface are at 300 K, without spin–orbit coupling. The plasma frequency is Drude's, unscreened. All electrons are taken to have one mean free path λ, which isn't calculated. Correlations that make electrons heavier are left out."], "structure": {"cell": {"a": 12.803, "b": 4.219, "c": 7.89, "beta": 109.79}, "sites": [["Au", "2a", 0, 0, 0], ["Sn", "4i", 0.1255, 0, 0.3468], ["Sn", "4i", 0.3513, 0, 0.0248], ["Sb", "4i", 0.3622, 0, 0.4026]], "relaxed_in": "r²SCAN+rVV10", "starting_structure": "a calculated one from the Alexandria database"}, "values": {"plasma_frequency_eV": 4.98, "rms_fermi_velocity_1e5_m_per_s": 9.08, "resistivity_times_mean_free_path_1e-16_ohm_m2": 19.4, "lowest_plasma_frequency_eV": 3.31, "highest_plasma_frequency_eV": 5.78, "resistivity_times_mean_free_path_along_best_axis_1e-16_ohm_m2": 15.3, "resistivity_times_mean_free_path_along_worst_axis_1e-16_ohm_m2": 34.8}, "ground_state": {"method": "r²SCAN+rVV10", "program": "dft", "energy_above_hull_meV_per_atom": 98, "magnetic_order": "none"}, "notes_on_the_results": {"notes": ["The plasma frequency is 5.78 eV along b, 5.47 along a and 3.31 normal to the ab plane, with a root mean square of 4.98. On their own k-mesh, these sums have 0.33 states per eV and atom at the Fermi level.", "The resistivity times λ is 15.3 × 10⁻¹⁶ Ω m² along b, 16.5 along a and 34.8 normal to the ab plane, with a harmonic mean of 19.4."]}, "run_times": {"this_property": ["r²SCAN+rVV10 single point with band energies, 11 runs (7 atoms, 240 k-points): from 9 s (bands at 121 k-points) to 67 s (bands at 1,976 k-points) on 16 vCPUs, summing to 4.6 min.", "BoltzTraP2, band interpolation and Boltzmann transport, 4 runs (7 atoms, 5 bands): from 7 s (121 irreducible k-points) to 27 s (2,220 irreducible k-points) on 4 vCPUs (Intel Xeon), summing to 54 s.", "BoltzTraP2, band interpolation and Boltzmann transport (7 atoms, 5 bands, 5,930 irreducible k-points): 1.7 min on 32 vCPUs (AMD EPYC).", "Together these used 2.2 vCPU-hours."]}}